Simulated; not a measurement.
{"formula": "RhSn4S8", "space_group": "R-3m", "property": "plasma frequency and Fermi velocity", "method": {"name": "r²SCAN", "program": "The DFT code and BoltzTraP2 26.3.1", "known_error": "In our tests on 28 metals, its plasma frequencies missed the measured ones by 13% in the median and were mostly too high, most of all in the magnets Fe and FeSn, at 1.7 and 2.6 times the measured."}, "notes": ["BoltzTraP2 interpolated the bands from 231 irreducible k-points. The sums over the Fermi surface are at 300 K, without spin–orbit coupling. The plasma frequency is Drude's, unscreened. All electrons are taken to have one mean free path λ, which isn't calculated. Correlations that make electrons heavier are left out.", "These are the figures of the magnetic order that is given, and can change much with that order."], "caution": "The crystal's structure or ground state is in some doubt; see the notes after the results.", "structure": {"cell": {"a": 7.471, "c": 17.937}, "sites": [["Rh", "3a", 0, 0, 0], ["Sn", "3b", 0, 0, 0.5], ["Sn", "9d", 0.5, 0, 0.5], ["S", "6c", 0, 0, 0.2488], ["S", "18h", 0.152, 0.848, 0.0805]], "relaxed_in": "r²SCAN", "starting_structure": "a calculated one from the Alexandria database"}, "values": {"plasma_frequency_eV": 2.54, "rms_fermi_velocity_1e5_m_per_s": 4.86, "resistivity_times_mean_free_path_1e-16_ohm_m2": 40.1, "lowest_plasma_frequency_eV": 2.46, "highest_plasma_frequency_eV": 2.58, "resistivity_times_mean_free_path_along_best_axis_1e-16_ohm_m2": 39.0, "resistivity_times_mean_free_path_along_worst_axis_1e-16_ohm_m2": 42.6, "spin_polarisation_of_current_percent": 42}, "ground_state": {"method": "r²SCAN", "program": "dft", "energy_above_hull_meV_per_atom": 56, "magnetic_order": "ferromagnetic"}, "notes_on_the_results": {"notes": ["The plasma frequency is 2.58 eV in the ab plane and 2.46 along c, with a root mean square of 2.54.", "The resistivity times λ is 39.0 × 10⁻¹⁶ Ω m² in the ab plane and 42.6 along c, with a harmonic mean of 40.1.", "The mean plasma frequency is 2.14 eV for the majority spin and 1.37 eV for the minority spin, which add in squares. In these sums the two spins have 0.13 and 0.10 states per eV and atom, with root-mean-square velocities of 5.38 and 4.04 × 10⁵ m/s. With one relaxation time, the current's spin polarisation is 42%, in favour of the majority spin.", "The remaining notes are on the crystal's structure and ground state.", "DFT often gives a metal weak moments that the real one lacks, so this one's may not be real.", "The moments vanish in a run with spin–orbit coupling, so the magnetic order that is given may exist only without it."]}, "run_times": {"this_property": ["r²SCAN single point with band energies, 5 runs (13 atoms, 7×7×7 k-mesh, spin-polarised): from 17 s (bands at 44 k-points) to 36 s (bands at 320 k-points) on 16 vCPUs (AMD EPYC), summing to 2.2 min.", "BoltzTraP2, band interpolation and Boltzmann transport, 3 runs (13 atoms, 8 bands): from 5 s (44 irreducible k-points) to 6 s (231 irreducible k-points) on 4 vCPUs (AMD EPYC), summing to 16 s.", "Together these used 36 vCPU-minutes."]}}